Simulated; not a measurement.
{"formula": "Ba2Ir2Al3", "space_group": "C2/m", "property": "plasma frequency and Fermi velocity", "method": {"name": "r²SCAN", "program": "The DFT code and BoltzTraP2 26.3.1", "known_error": "In our tests on 28 metals, its plasma frequencies missed the measured ones by 13% in the median and were mostly too high, most of all in the magnets Fe and FeSn, at 1.7 and 2.6 times the measured."}, "notes": ["BoltzTraP2 interpolated the bands from 947 irreducible k-points. The sums over the Fermi surface are at 300 K, without spin–orbit coupling. The plasma frequency is Drude's, unscreened. All electrons are taken to have one mean free path λ, which isn't calculated. Correlations that make electrons heavier are left out."], "structure": {"cell": {"a": 11.958, "b": 4.142, "c": 7.897, "beta": 123.09}, "sites": [["Ba", "4i", 0.3604, 0, 0.2403], ["Ir", "4i", 0.3845, 0, 0.7866], ["Al", "2a", 0, 0, 0], ["Al", "4i", 0.1647, 0, 0.4306]], "relaxed_in": "r²SCAN", "starting_structure": "a calculated one from the Alexandria database"}, "values": {"plasma_frequency_eV": 2.95, "rms_fermi_velocity_1e5_m_per_s": 4.18, "resistivity_times_mean_free_path_1e-16_ohm_m2": 25.6, "lowest_plasma_frequency_eV": 2.4, "highest_plasma_frequency_eV": 3.68, "resistivity_times_mean_free_path_along_best_axis_1e-16_ohm_m2": 18.0, "resistivity_times_mean_free_path_along_worst_axis_1e-16_ohm_m2": 33.6}, "ground_state": {"method": "r²SCAN", "program": "dft", "energy_above_hull_meV_per_atom": 66, "magnetic_order": "none"}, "notes_on_the_results": {"notes": ["The plasma frequency is 3.68 eV along b, 2.61 at 5° from [10−1] and 2.40 at 22° from [101], with a root mean square of 2.95. On their own k-mesh, these sums have 0.44 states per eV and atom at the Fermi level.", "The resistivity times λ is 18.0 × 10⁻¹⁶ Ω m² along b, 31.4 at 14° from [10−1] and 33.6 at 13° from [101], with a harmonic mean of 25.6."]}, "run_times": {"this_property": ["r²SCAN single point with band energies, 5 runs (7 atoms, 288 k-points): from 8 s (bands at 128 k-points) to 21 s (bands at 947 k-points) on 16 vCPUs (AMD EPYC), summing to 60 s.", "BoltzTraP2, band interpolation and Boltzmann transport, 3 runs (7 atoms, 4 bands): from 3 s (128 irreducible k-points) to 5 s (947 irreducible k-points) on 4 vCPUs (AMD EPYC), summing to 12 s.", "Together these used 17 vCPU-minutes."]}}